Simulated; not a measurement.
{"formula": "La6CoPd3", "space_group": "P2_1/c", "property": "relaxed structure and formation energy", "method": {"name": "r²SCAN", "program": "dft", "known_error": "On alloys and other crystals with few anions or none in our tests, it missed measured formation enthalpies by 0.05 eV per atom and volumes by 1.5% on average. Its competing phases and elements may have used any of our builds. Put on one zero, their energies agreed within 0.13 meV per atom in nine of ten, but about one magnetic run in fifty ended in another state."}, "notes": ["A learned potential took the relaxation's first steps, and DFT finished it. No distortion of lower symmetry was looked for, except any that an order of spins or orbitals brings, so the crystal may be unstable against one.", "The hull is built from a list of measured and predicted phases of these elements, in the same method. Most of those were relaxed by a learned potential and then loosely by DFT, which in a few left the potential's cell as it was.", "In our tests the cohesive energies of 22 transition metals missed by 0.4 eV per atom on average, and a compound carries its elements' errors in proportion.", "The states at the Fermi level are averaged over about 0.1 eV.", "A label such as La1 counts that element's sites, in the structure's order.", "Our list of phases has no other structure of this formula, so none was compared.", "r²SCAN puts the magnetic metals Cr, Fe and Co too low in energy beside many of their compounds, so one that has been made can seem unstable, most of all where that element is among its competing phases. In our tests, the formation energies of CoSb, Co₂P, Zr₂Co, HfCo₂, FeGe, FeSi and Cr₃Si lay about 0.1 to 0.2 eV per atom above measured ones, but those of Pt's alloys with Cr or Fe (CrPt₃, FePt, FePt₃ and Fe₃Pt) lay about as far below."], "structure": {"cell": {"a": 7.025, "b": 7.699, "c": 12.848, "beta": 122.3}, "sites": [["La", "4e", 0.0891, 0.1914, 0.4206], ["La", "4e", 0.2358, 0.6678, 0.4305], ["La", "4e", 0.3984, 0.0572, 0.2448], ["Co", "2a", 0, 0, 0], ["Pd", "2d", 0.5, 0, 0.5], ["Pd", "4e", 0.2011, 0.1049, 0.7488]], "relaxed_in": "r²SCAN", "before_relaxation": {"source": "a calculated one from the Alexandria database", "space_group": "P2_1/c", "cell": {"a": 6.985, "b": 7.772, "c": 12.831, "beta": 122.5}, "sites": [["La", "4e", 0.0857, 0.1892, 0.4227], ["La", "4e", 0.2448, 0.6685, 0.429], ["La", "4e", 0.3956, 0.0487, 0.2428], ["Co", "2a", 0, 0, 0], ["Pd", "2d", 0.5, 0, 0.5], ["Pd", "4e", 0.1947, 0.112, 0.7481]]}}, "values": {"formation_energy_eV_per_atom": -0.467, "energy_above_hull_meV_per_atom": 68, "cohesive_energy_eV_per_atom": 4.53, "band_gap_eV": 0.0, "states_at_fermi_level_per_eV_per_atom": 0.91, "unenhanced_sommerfeld_coefficient_mJ_per_K2_per_mol_of_atoms": 2.14, "density_g_per_cm3": 6.85, "volume_Å3_per_atom": 29.37, "magnetic_order": "none", "dimensions_of_bonding": 3, "is_polar": false, "nearest_neighbours_Å": {"La–Co": 2.61, "La–Pd": 2.9}, "neighbours": {"La1": "1 Co at 2.79 Å, 3 Pd (1 at 2.90, 1 at 3.06 and 1 at 3.13 Å) and 10 La at 3.79 to 4.24 Å [1 more Pd at 3.91 Å]", "La2": "1 Co at 2.61 Å, 3 Pd (1 at 3.00, 1 at 3.05 and 1 at 3.20 Å) and 9 La at 3.79 to 4.20 Å [1 more Pd at 3.93 Å]", "La3": "1 Co at 2.92 Å, 3 Pd (1 at 2.96, 1 at 2.99 and 1 at 3.04 Å) and 9 La at 3.86 to 4.24 Å", "Co": "6 La (2 at 2.61, 2 at 2.79 and 2 at 2.92 Å) [octahedron, uneven bonds]", "Pd1": "6 La (2 at 2.90, 2 at 2.99 and 2 at 3.00 Å) [octahedron, angles 86 to 94°]", "Pd2": "6 La at 2.96 to 3.20 Å [trigonal prism]"}, "lowest_mixture_of_other_formulas": [{"formula": "La7Pd3", "space_group": "P6_3mc", "share_of_atoms": 0.5, "formation_energy_eV_per_atom": -0.534, "structure_is_from": "the Materials Project"}, {"formula": "LaPd", "space_group": "Cmcm", "share_of_atoms": 0.3, "formation_energy_eV_per_atom": -0.844, "structure_is_from": "the Materials Project"}, {"formula": "LaCo", "space_group": "P6_3/mmc", "share_of_atoms": 0.2, "formation_energy_eV_per_atom": -0.07, "structure_is_from": "our own calculations"}], "energy_above_that_mixture_meV_per_atom": 68}, "notes_on_the_results": {"notes": ["The formation energy is relative to double hcp La, ferromagnetic fcc Co (lower in r²SCAN than its usual form) and fcc Pd (ferromagnetic in r²SCAN, unlike the real metal; the moments lower that metal by about 10 meV per Pd atom).", "No lower state came from starting with parallel or opposed spins."]}, "run_times": {"relaxation_and_ground_state": ["The learned potential PET-OMat, first guess at the structure, which DFT may not use (20 atoms): 14 s on 4 vCPUs (AMD EPYC).", "r²SCAN single point, 20 runs (20 atoms): from 26 s (90 k-points, light settings) to 4.8 min (90 k-points, spin-polarised, light settings) on 16 vCPUs, summing to 31 min.", "r²SCAN relaxation (20 atoms, 72 k-points, 5 steps): 53 s on 16 vCPUs (Intel Xeon).", "r²SCAN single point with band energies (20 atoms, 90 k-points, bands at 140 k-points): 86 s on 16 vCPUs (Intel Xeon).", "Together these used 9.0 vCPU-hours."]}}